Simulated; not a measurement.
{"formula": "Mn15CrO32", "space_group": "C2/m", "property": "band gap", "method": {"name": "HSE06, without phonons or spin–orbit coupling", "program": "dft", "known_error": "In our tests on 44 magnetic insulators of 3d metals, HSE06 missed the measured gap, mostly an edge of absorption, by 0.7 eV on average, and was usually too wide."}, "notes": ["Whether the gap is direct is left open, since the calculated cell is nearly 4 copies of a smaller one, whose bands it folds together.", "The remaining notes are on the crystal's structure and ground state.", "r²SCAN+U can choose the wrong magnetic order, or give one to a crystal that really has none."], "caution": "The crystal's structure or ground state is in some doubt; see the notes after the results.", "values": {"band_gap_eV": 2.36, "gap_type": null, "least_direct_gap_eV": null, "sizes_of_the_largest_moments_within_atomic_spheres_μB": {"Mn": 2.7, "Cr": 1.77}}, "structure": {"cell": {"a": 11.427, "b": 11.419, "c": 9.89, "beta": 125.24}, "sites": [["Mn", "2a", 0, 0, 0], ["Mn", "4f", 0.25, 0.25, 0.5], ["Mn", "4h", 0, 0.2505, 0.5], ["Mn", "4i", 0.2494, 0, 1], ["Mn", "8j", 0.2498, 0.1249, 0.25], ["Mn", "8j", 0.2493, 0.1253, 0.7494], ["Cr", "2b", 0, 0.5, 0], ["O", "4i", 0.132, 0, 0.2355], ["O", "4i", 0.1463, 0, 0.7643], ["O", "4i", 0.3528, 0, 0.2353], ["O", "4i", 0.3658, 0, 0.7636], ["O", "8j", 0.1317, 0.1399, 0.5139], ["O", "8j", 0.1319, 0.1107, 0.0146], ["O", "8j", 0.132, 0.2506, 0.7353], ["O", "8j", 0.1325, 0.3608, 0.5145], ["O", "8j", 0.134, 0.3898, 0.0158], ["O", "8j", 0.1471, 0.2501, 0.2647]], "relaxed_in": "r²SCAN+U (U = 1.7 eV on Mn and 1 eV on Cr)", "starting_structure": "a calculated one from the Materials Project"}, "ground_state": {"method": "r²SCAN+U", "program": "dft", "energy_above_hull_meV_per_atom": 80, "band_gap_eV": 0.89, "magnetic_order": "ferromagnetic"}, "notes_on_the_results": {"notes": ["The remaining notes are on the crystal's structure and ground state.", "The gap depends on the magnetic order: on the k-points of the final runs in r²SCAN+U, an order with opposed spins at +2.2 meV per Mn or Cr atom has a gap about 0.3 eV wider than the given order's."]}, "run_times": {"this_property": ["HSE06 single point with band energies (48 atoms, 16 k-points, bands at 2 k-points, spin-polarised): 3.2 min on 32 vCPUs (Intel Xeon)."]}}